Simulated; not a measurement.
{"formula": "CaIrF6", "space_group": "C2/m", "property": "Bader charges", "method": {"name": "r²SCAN+rVV10, with Bader's analysis of the density", "program": "our DFT code", "known_error": "In our tests on over 100 crystals, our DFT code's and VASP's mean charges of an element differed by 0.01 e in the median, and by about 0.3 e at most, in perchlorates, where our DFT code's match a calculation with all the electrons."}, "notes": ["A Bader charge is not an oxidation state: in a salt it's usually smaller, and in an alloy it also counts how the atoms share the space.", "Our own script averages the atoms' charges, and gives any maximum of the density on a bond between two like atoms of a non-metal or metalloid to those atoms.", "The values leave out spin–orbit coupling.", "The remaining notes are on the crystal's structure and ground state.", "Without a U, the gap in r²SCAN+rVV10 of a compound with moments on an open d shell can be several times too narrow.", "The magnetic orders were compared without spin–orbit coupling, which is strong on Ir, and can change which is lowest.", "r²SCAN+rVV10 can choose the wrong magnetic order, or give one to a crystal that really has none."], "caution": "The crystal's structure or ground state is in some doubt; see the notes after the results.", "structure": {"cell": {"a": 5.486, "b": 7.718, "c": 5.103, "beta": 100.62}, "sites": [["Ca", "2a", 0, 0, 0], ["Ir", "2d", 0, 0.5, 0.5], ["F", "4i", 0.2197, 0, 0.6727], ["F", "8j", 0.1737, 0.3359, 0.7627]], "relaxed_in": "r²SCAN+rVV10", "starting_structure": "a calculated one from the Alexandria database"}, "values": {"mean_charges_e": {"Ca": 1.73, "Ir": 2.18, "F": -0.65}, "mean_basin_volumes_Å3": {"Ca": 12.1, "Ir": 12.2, "F": 13.6}}, "ground_state": {"method": "r²SCAN+rVV10", "program": "our DFT code", "energy_above_hull_meV_per_atom": 23, "magnetic_order": "antiferromagnetic", "kind_of_order_is_decided_in_this_method": false}, "notes_on_the_results": {"notes": ["The remaining notes are on the crystal's structure and ground state.", "The crystal lies 23 meV per atom above another structure of this formula, one built by analogy with a form of CaRhF₆, in space group R-3.", "The magnetic order is undecided, since the lowest states are too close to rank with confidence.", "The gap depends on the order: in r²SCAN+rVV10 and on the same k-points, another state, with a net moment of 1.0 μB per formula unit, has a gap that is 0.17 eV narrower."]}, "run_times": {"this_property": ["Our DFT code, r²SCAN+rVV10 single point with Bader charges (16 atoms, 192 k-points, spin-polarised): 61 s on 16 vCPUs (Intel Xeon)."]}}